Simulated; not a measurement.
{"formula": "C10H9Br4N3Pt", "space_group": "P2_1/m", "property": "band gap", "method": {"name": "HSE06, without phonons or spin–orbit coupling, but for the values that name the coupling", "program": "dft", "known_error": ""}, "notes": ["The change that spin–orbit coupling makes to the gap is from HSE06 made self-consistent with it.", "Coordinates of k are in the reciprocal axes of the conventional cell."], "values": {"band_gap_eV": 1.93, "gap_type": "direct", "valence_top_at": "zone-boundary point k = (0.5, 0, −0.5)", "conduction_bottom_at": "zone-boundary point k = (0.5, 0, −0.5)", "least_direct_gap_eV": 1.93, "band_gap_with_spin_orbit_eV": 1.97, "least_direct_gap_with_spin_orbit_eV": 1.97}, "structure": {"cell": {"a": 6.662, "b": 14.237, "c": 7.822, "beta": 112.55}, "sites": [["Pt", "2e", 0.0221, 0.25, 0.3105], ["C", "4f", 0.1696, 0.1634, 0.0317], ["C", "4f", 0.2204, 0.0889, 0.9389], ["C", "4f", 0.2295, 0.0674, 0.2883], ["C", "4f", 0.2765, 0.0032, 0.0254], ["C", "4f", 0.2892, 0.5071, 0.2064], ["N", "2e", 0.1272, 0.25, 0.9479], ["N", "4f", 0.1624, 0.1501, 0.1996], ["H", "2e", 0.1293, 0.25, 0.8186], ["H", "4f", 0.2162, 0.1008, 0.8008], ["H", "4f", 0.2263, 0.0628, 0.4251], ["H", "4f", 0.3127, 0.5552, 0.9534], ["H", "4f", 0.338, 0.5728, 0.2808], ["Br", "2e", 0.3567, 0.25, 0.5972], ["Br", "2e", 0.6851, 0.25, 0.0237], ["Br", "4f", 0.1497, 0.6303, 0.5622]], "relaxed_in": "r²SCAN+rVV10", "starting_structure": "a measured one from the Crystallography Open Database"}, "ground_state": {"method": "r²SCAN+rVV10", "program": "dft", "energy_above_hull_meV_per_atom": 215, "band_gap_eV": 1.26, "band_gap_with_spin_orbit_eV": 1.29, "magnetic_order": "none"}, "notes_on_the_results": {"notes": ["The valence bands are as high at a point near k = (0.39, 0, 0.31), to within 0.01 eV."]}, "run_times": {"this_property": ["HSE06 single point with band energies (54 atoms, 18 k-points, bands at 7 k-points): 23 s on 32 vCPUs (AMD EPYC).", "HSE06 single point with band energies (54 atoms, 6 k-points, bands at 2 k-points): 15 s on 16 vCPUs (AMD EPYC).", "HSE06+SOC single point with band energies (54 atoms, 6 k-points, bands at 2 k-points): 1.8 min on 32 vCPUs (Intel Xeon).", "Together these used 73 vCPU-minutes."]}}